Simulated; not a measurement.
{"material": "Im-3m Mo(110) on Fm-3m Co₂MnSi(110)", "family": "joints between two conductors", "design": {"substrate": "Co2MnSi", "film": "Mo", "fit": 1}, "method": "One abrupt interface between two stoichiometric slabs in vacuum, at 0 K, with the film strained to the substrate. Indices are on the axes of each space group's standard setting. Each crystal was relaxed beforehand in r²SCAN+rVV10 in VASP. The learned potential PET-MAD ranked its faces and endings, and with D3 chose the arrangement, and but for magnetic metals and some other magnets set the film's thinning and inner displacements and each slab's far face, which DFT holds as they are. r²SCAN+rVV10 in our DFT code (PAW, 480 eV, dipole correction) relaxed up to 6 Å on each side of the interface, and the same atoms of each slab alone, for up to three pairs of endings. The values are those of the pair with the highest work of separation less the cost of its two cuts, which is the potential's less what the bare slabs gain in DFT.", "check_against_measurements": {"summary": "The works were compared with published values for 30 pairs. The 6 pairs of solid elements, whose values rest on estimated surface energies, were 0.27 J/m² off (root mean square), but the 24 of a metal on a carbide, nitride or boride, mostly measured as liquid drops and then raised by 28% (the median by which the solid metals' calculated surface energies exceed their liquids' measured surface tensions), were 1.3 J/m² too high on average, and their differences hardly beat predicting none (1.15 against 1.26 J/m²). The work functions of 41 faces, nearly all of elements, were 0.31 eV off, and 0.11 eV too low on average. Works between other compounds, and the distance, are unchecked. About a fifth of the library was added after this comparison: most of its magnets, ordered alloys and semimetals, every crystal of over 24 atoms, and those with Pr, Nd or a noble gas.", "properties": {"work of separation": {"bar": "missed, with an error in a change of 1.18 J/m², against a bar of 0.45 and 1.44 for predicting no change", "least_change_taken_as_resolved": "1.45 J/m²"}, "contact potential": {"bar": "missed, with an error in a change of 0.41 eV, against a bar of 0.30 and 0.82 for predicting no change", "least_change_taken_as_resolved": "0.45 eV"}}}, "warnings": ["Nothing tests how far the two crystals would react in time, or whether this interface could be grown. Other faces, endings or oxygen contents can give very different values."], "substrate": {"formula": "Co2MnSi", "space_group": "Fm-3m", "lattice_lengths_A": [5.573, 5.573, 5.573], "face": "(110)", "cells_in_the_ending": 1, "outer_planes_before_relaxing": "Co₂MnSi, Co₂MnSi at 2.0 Å", "on_the_relaxed_bare_face": "each element's outermost atom lies at a depth of 0.0 Å for Mn, 0.1 Å for Co and 0.2 Å for Si", "bare_work_function_eV": 4.79}, "film": {"formula": "Mo", "space_group": "Im-3m", "lattice_lengths_A": [3.149, 3.149, 3.149], "face": "(110)", "cells_in_the_ending": 1, "outer_planes_before_relaxing": "Mo, Mo at 2.2 Å", "note": "The lattice lengths are the unstrained crystal's, and the bare levels the strained film's.", "bare_work_function_eV": 4.58}, "fit": "6 cells of Mo(110) on 2 of Co₂MnSi(110), with [1-1-1] along [001], in 43.9 Å² and 84 atoms; the film is strained by +2.2% and +2.2% in the plane and −1.6% along its normal", "values": {"work_of_separation_J_per_m2": 5.0, "shortest_distance_across_A": 2.5, "contact_potential_eV": -0.21}, "standard_errors": {}, "definitions": {"work_of_separation_J_per_m2": "The energy to part the interface into two relaxed slabs, with the film still strained.", "shortest_distance_across_A": "The shortest distance between an atom of the substrate and one of the film.", "contact_potential_eV": "The film's work function less the substrate's, on the bare faces that join."}, "search": ["the learned potential PET-MAD, with D3's dispersion, relaxed 32 placings, and has a work of separation of 5.29 J/m² for this one", "Co₂MnSi ends, before relaxing and in one cell of its face, in Co₂MnSi, Co₂MnSi at 2.0 Å", "the potential has no spin, and was given Ni in place of Co", "in the search, ferromagnetic Co₂MnSi kept its bulk's structure throughout"], "other_endings": [], "bonding": "shortest distance across 2.50 Å (Mo–Co, the film's atom first); contacts within 1.17 times their covalent radii and 0.7 Å of both atoms' shortest: Mo–Co 27.3 per nm² at 2.50–2.93 Å, Mo–Mn 9.1 per nm² at 2.62–2.64 Å, Mo–Si 9.1 per nm² at 2.66–2.67 Å", "structure": {"cell_A": [[0.0, 5.573, 0.0], [-7.881, 0.0, 0.0], [0.0, 0.0, 35.84]], "symbols": "Co Co Mn Si Co Co Mn Si Co Co Mn Si Co Co Mn Si Co Co Mn Si Co Co Mn Si Co Co Mn Si Co Co Mn Si Co Co Mn Si Co Co Mn Si Co Co Mn Si Co Co Mn Si Mo Mo Mo Mo Mo Mo Mo Mo Mo Mo Mo Mo Mo Mo Mo Mo Mo Mo Mo Mo Mo Mo Mo Mo Mo Mo Mo Mo Mo Mo Mo Mo Mo Mo Mo Mo", "substrate_atoms": 48, "positions_from_the_learned_potential_A": [[-3.94, 4.18, 6.53], [-3.94, 1.39, 6.53], [-1.97, 2.79, 6.53], [-1.97, 0.0, 6.53], [-1.97, 1.39, 8.5], [-1.97, 4.18, 8.5], [-3.94, 0.0, 8.5], [-3.94, 2.79, 8.5], [-3.94, 4.18, 10.47], [-3.94, 1.39, 10.47], [-1.97, 2.79, 10.47], [-1.97, 0.0, 10.47], [-1.97, 1.39, 12.44], [-1.97, 4.18, 12.44], [-3.94, 0.0, 12.44], [-3.94, 2.79, 12.44], [-3.94, 4.18, 14.42], [-3.94, 1.39, 14.42], [-1.97, 2.79, 14.42], [-1.97, 0.0, 14.42], [-1.97, 1.39, 16.39], [-1.97, 4.18, 16.39], [-3.94, 0.0, 16.39], [-3.94, 2.79, 16.39], [0.0, 4.18, 6.53], [0.0, 1.39, 6.53], [-5.91, 2.79, 6.53], [-5.91, 0.0, 6.53], [-5.91, 1.39, 8.5], [-5.91, 4.18, 8.5], [0.0, 0.0, 8.5], [0.0, 2.79, 8.5], [0.0, 4.18, 10.47], [0.0, 1.39, 10.47], [-5.91, 2.79, 10.47], [-5.91, 0.0, 10.47], [-5.91, 1.39, 12.44], [-5.91, 4.18, 12.44], [0.0, 0.0, 12.44], [0.0, 2.79, 12.44], [0.0, 4.18, 14.42], [0.0, 1.39, 14.42], [-5.91, 2.79, 14.42], [-5.91, 0.0, 14.42], [-5.91, 1.39, 16.39], [-5.91, 4.18, 16.39], [0.0, 0.0, 16.39], [0.0, 2.79, 16.39], [-5.26, 0.46, 29.31], [-3.95, 1.39, 27.25], [-5.26, 0.46, 25.04], [-3.95, 1.39, 22.87], [-5.26, 0.46, 20.67], [-3.93, 1.38, 18.46], [-0.01, 1.39, 29.31], [-6.58, 2.32, 27.25], [-0.01, 1.39, 25.04], [-6.58, 2.32, 22.86], [-0.0, 1.38, 20.69], [-6.58, 2.37, 18.58], [-2.63, 2.32, 29.31], [-1.32, 3.25, 27.25], [-2.64, 2.32, 25.04], [-1.32, 3.24, 22.87], [-2.63, 2.31, 20.67], [-1.31, 3.2, 18.58], [-5.26, 3.24, 29.31], [-3.95, 4.17, 27.25], [-5.26, 3.24, 25.04], [-3.95, 4.17, 22.87], [-5.27, 3.25, 20.67], [-3.97, 4.2, 18.46], [-0.01, 4.17, 29.31], [-6.58, 5.1, 27.25], [-0.01, 4.17, 25.04], [-6.57, 5.1, 22.87], [-0.02, 4.19, 20.69], [-6.58, 5.19, 18.53], [-2.63, 5.1, 29.31], [-1.32, 0.46, 27.25], [-2.64, 5.1, 25.04], [-1.33, 0.46, 22.87], [-2.64, 5.11, 20.67], [-1.32, 0.38, 18.53]], "relaxed_positions_A": [[-3.94, 4.18, 6.53], [-3.94, 1.39, 6.53], [-1.97, 2.79, 6.53], [-1.97, 0.0, 6.53], [-1.97, 1.39, 8.5], [-1.97, 4.18, 8.5], [-3.94, 0.0, 8.5], [-3.94, 2.79, 8.5], [-3.94, 4.18, 10.47], [-3.94, 1.39, 10.47], [-1.97, 2.79, 10.47], [-1.97, 0.0, 10.47], [-1.97, 1.39, 12.45], [-1.97, 4.19, 12.44], [-3.94, 0.0, 12.43], [-3.94, 2.79, 12.44], [-3.94, 4.2, 14.4], [-3.94, 1.38, 14.4], [-1.97, 2.8, 14.41], [-1.97, 0.02, 14.43], [-1.98, 1.48, 16.44], [-1.99, 4.22, 16.42], [-3.94, -0.0, 16.4], [-3.94, 2.79, 16.3], [0.0, 4.18, 6.53], [0.0, 1.39, 6.53], [-5.91, 2.79, 6.53], [-5.91, 0.0, 6.53], [-5.91, 1.39, 8.5], [-5.91, 4.18, 8.5], [0.0, 0.0, 8.5], [0.0, 2.79, 8.5], [0.0, 4.18, 10.47], [0.0, 1.39, 10.47], [-5.91, 2.79, 10.47], [-5.91, 0.0, 10.47], [-5.91, 1.39, 12.44], [-5.91, 4.18, 12.45], [-0.0, -0.0, 12.44], [-0.0, 2.79, 12.45], [0.0, 4.19, 14.42], [-0.0, 1.38, 14.42], [-5.91, 2.77, 14.41], [-5.91, -0.02, 14.43], [-5.89, 1.36, 16.42], [-5.9, 4.1, 16.44], [-0.0, 0.0, 16.42], [-0.0, 2.79, 16.3], [-5.25, 0.46, 29.39], [-3.94, 1.39, 27.33], [-5.26, 0.46, 25.12], [-3.94, 1.39, 22.94], [-5.26, 0.47, 20.76], [-3.94, 1.43, 18.6], [-0.0, 1.39, 29.39], [-6.57, 2.32, 27.33], [-0.0, 1.39, 25.12], [-6.57, 2.32, 22.93], [-0.01, 1.39, 20.77], [-6.58, 2.4, 18.59], [-2.63, 2.32, 29.39], [-1.31, 3.25, 27.33], [-2.63, 2.32, 25.12], [-1.32, 3.25, 22.93], [-2.62, 2.32, 20.78], [-1.31, 3.17, 18.59], [-5.25, 3.25, 29.39], [-3.94, 4.18, 27.33], [-5.26, 3.25, 25.12], [-3.95, 4.18, 22.94], [-5.27, 3.25, 20.78], [-3.95, 4.14, 18.6], [-0.0, 4.18, 29.39], [-6.57, 5.11, 27.33], [-0.0, 4.18, 25.12], [-6.57, 5.1, 22.94], [-0.0, 4.18, 20.77], [-6.48, 5.21, 18.63], [-2.63, 5.11, 29.39], [-1.31, 0.46, 27.33], [-2.63, 5.11, 25.12], [-1.32, 0.47, 22.94], [-2.63, 5.1, 20.76], [-1.4, 0.36, 18.63]], "largest_force_eV_per_A": 0.07}, "run_times": ["structure search with the learned potential PET-MAD and D3 (84 atoms): 93 s on 16 vCPUs (AMD EPYC).", "r²SCAN+rVV10 relaxation of a slab in our DFT code, 3 runs (36 to 84 atoms): 35 to 817 s each on 16 vCPUs (AMD EPYC).", "r²SCAN+rVV10 single point of a slab in our DFT code, 3 runs (36 to 84 atoms): 17 to 419 s each on 16 vCPUs (AMD EPYC, Intel Xeon)."]}